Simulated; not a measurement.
{"step": "CH2CH(CH)O* + O* → CHCH(CH)O* + OH*", "face": "Rh(100)", "about": "Part of a network of reactions for the thermal atomic layer deposition of Rh on itself. The slab was cut from the crystal at rev-vdW-DF2's lattice (a = 3.811 Å), and is 7.6 Å thick, with its lowest 60% of atoms held. In rev-vdW-DF2 its surface energy is 14% above that of the lowest face that was tried, (111). In rev-vdW-DF2's tests of this slab with Cl, CO and an adatom, a finer k-mesh than the energies' moved an energy of adsorption by up to 0.01 eV (0.6%), a wider cell (where the site was the same) by 0.007 eV (0.4%), and more held layers by 0.02 eV (1.1%), where the percentages are of those energies' mean size.", "method": "Plane-wave PAW DFT in our DFT code. rev-vdW-DF2 made the structures and vibrations, from starts that learned potentials proposed, and r²SCAN+rVV10, optB88-vdW and RPBE are single points on those structures. optB88-vdW is close kin to rev-vdW-DF2, so their agreement shows little, and RPBE has no dispersion, so it binds large fragments too weakly. A star marks what is adsorbed. Each fragment is alone in its cell on a clean face, where a film that grows is crowded and rough. Energies are electronic, with no zero-point energy unless they say so. The slab is Rh80, with its lowest 48 atoms held, in a cell of 1.16 nm² by 25 Å, with a dipole correction. Its k-mesh is 2×2 shifted for structures and 3×3 for energies, which are extrapolated from a Gaussian smearing of 0.2 eV. Each energy had a search for lower electronic states. rev-vdW-DF2's also tested for a magnet, and the other methods have spin only where it found one. Wavenumbers are with the slab held still, so by the reduced mass the stretch of a bond to one of its atoms is too low, by up to about half where that atom is much the lighter. Reactants and products are each at their lowest found, and apart, from runs that aren't among those timed here. Atoms count as bonded within 1.22 times the sum of their covalent radii plus 0.1 Å, and hollows of different stacking aren't told apart.", "search": "The learned potential PET-MAD began 18 scans and 40 guesses with the bonds half made, and refined the lowest, which it also tried at 24 other places. Another learned potential climbed from 32 copies of the lowest tops. DFT tried 2 of the lowest paths, and a lower one may exist. Moves between sites and conformers are taken to be faster than the step. One calculator jumped between all these structures, which is the likely cause of any warning on its trajectory's energy.", "known_errors": ["Against 15 barriers of small molecules on Ru, Rh, Ir and NiAl, derived from measurements (three are those of functionals that match molecular beams, one of them RPBE), the mean absolute error was 0.41 eV (46% of the mean size) in rev-vdW-DF2, 0.50 (55%) in r²SCAN+rVV10, 0.35 (39%) in optB88-vdW and 0.16 (18%) in RPBE. On average rev-vdW-DF2 put the 7 from the gas 0.56 eV (77%) too low, the 5 splittings on the surface 0.29 eV (31%) too low and the 3 recombinations 0.28 eV (22%) too high. In rev-vdW-DF2, 29 differences between them of over 0.2 eV (0.87 on average) were 58% off, and 86% had the right sign. So rev-vdW-DF2 missed our pass mark (0.2 eV and 25%, with differences under 50% off and 85% right in sign). RPBE met it. Trends between faces are barely tested. No measured case had a halogen, a precursor or a large ligand, or was on Mo or a silicide.", "A random 162 steps were searched again on PET-MAD alone, about three times as hard and from another seed. In rev-vdW-DF2 its top was over 0.1 eV lower (about 14% of a typical barrier) in 24, and that much higher in 11. Only 10 of the lower ones were converged saddles that lead to the products, and those were at most 0.5 eV lower.", "As a test of the program alone, VASP made r²SCAN+rVV10 single points on the same structures for 1099 steps of smaller fragments without spin. Its barriers differed from our DFT code's by a mean 0.004 eV (0.6% of their mean size), and by at most 0.03."], "outcome": "The top is a saddle that was converged on DFT's forces, with a negative curvature along its mode. DFT relaxations from its two sides gave the structures before and after it. Those could stop at 0.05 eV/Å, so either may be a shelf and no true minimum.", "top_above_the_reactants_eV": {"rev-vdW-DF2": 1.15, "r²SCAN+rVV10": 1.27, "optB88-vdW": 1.19, "RPBE": 1.15, "range": "0.12 eV, 10% of their mean size (0.12 eV without RPBE)"}, "reaction_energy_eV": {"rev-vdW-DF2": 0.06, "r²SCAN+rVV10": 0.05, "optB88-vdW": 0.11, "RPBE": 0.04, "range": "0.07 eV, of values near zero (0.06 eV without RPBE)", "signs": "agree"}, "rates": {"about": "By transition-state theory, at kT/h over the highest in free energy of the top and the two sides, with no tunnelling, diffusion or count of equivalent paths. Where two fragments meet, a constant is per site, and is to be multiplied by both coverages. The adsorbate's atoms vibrate harmonically on a rigid slab, with imaginary modes and those under 50 cm⁻¹ raised to that, which understates the entropy of what is loosely bound.", "°C": [200, 300, 400], "forward": {"rev-vdW-DF2_zero_point_change_to_the_top_eV": -0.15, "rev-vdW-DF2_prefactor_over_the_top_at_300_°C_per_s": "3.2e+12", "log10_rate_constant_per_s": {"rev-vdW-DF2": [1.9, 3.7, 5.1], "r²SCAN+rVV10": [0.6, 2.7, 4.2], "optB88-vdW": [1.4, 3.4, 4.8], "RPBE": [1.8, 3.7, 5.0], "range": [1.3, 1.0, 0.9], "range_without_RPBE": [1.3, 1.0, 0.9]}}, "backward": {"rev-vdW-DF2_zero_point_change_to_the_top_eV": -0.15, "rev-vdW-DF2_prefactor_over_the_top_at_300_°C_per_s": "4.1e+12", "log10_rate_constant_per_s": {"rev-vdW-DF2": [2.6, 4.4, 5.6], "r²SCAN+rVV10": [1.2, 3.2, 4.7], "optB88-vdW": [2.7, 4.5, 5.7], "RPBE": [2.3, 4.1, 5.4], "range": [1.5, 1.3, 1.0], "range_without_RPBE": [1.5, 1.3, 1.0]}}}, "in_rev-vdW-DF2": {"apart": {"CH2CH(CH)O*": "C to 2 Rh; C to 1 Rh; O to 2 Rh", "O*": "O to 4 Rh", "CHCH(CH)O*": "C to 2 Rh (×2); O to 2 Rh", "OH*": "O to 2 Rh"}, "along_the_path": {"before": {"eV_against_the_top_on_the_structures_mesh": -1.0, "parting_C5–H7_Å": 1.1, "forming_H7–O9_Å": 2.53, "bonded": "C to 2 Rh; C to 1 Rh; O to 2 Rh (×2)"}, "top": {"eV_against_the_top_on_the_structures_mesh": 0.0, "parting_C5–H7_Å": 1.44, "forming_H7–O9_Å": 1.24, "bonded": "C to 2 Rh; C to 1 Rh; O to 2 Rh (×2)"}, "after": {"eV_against_the_top_on_the_structures_mesh": -1.06, "parting_C5–H7_Å": 3.38, "forming_H7–O9_Å": 0.98, "bonded": "C to 2 Rh (×2); O to 2 Rh (×2)"}}, "at_the_top": {"bonds_to_the_slab_Å": {"C1–Rh(s)": [1.99, 2.09], "C5–Rh(s)": [1.99], "O8–Rh(s)": [2.02, 2.1], "O9–Rh(s)": [1.99, 2.0]}, "own_bonds_Å": {"C1–H2": 1.1, "C1–C3": 1.53, "C3–H4": 1.11, "C3–C5": 1.5, "C5–H6": 1.11, "C3–O8": 1.47, "H7–O9": 1.24}, "bader_charge_e": -1.27, "bader_charges_e": {"C1": -0.23, "H2": 0.05, "C3": 0.43, "H4": 0.04, "C5": -0.3, "H6": 0.04, "H7": 0.39, "O8": -0.86, "O9": -0.83}, "work_function_eV": {"clean": 5.37, "with_it": 5.08}, "d_band_centre_of_the_bonded_atoms_when_clean_eV": -1.69, "largest_move_of_a_slab_atom_Å": 0.29, "wavenumbers_cm-1": "1598i 151 202 295 333 374 385 425 477 496 514 534 650 693 714 795 890 979 1029 1110 1124 1196 1229 1248 2887 2934 2962", "structure_Å": "C1 0.00 0.00 1.66; H2 -0.15 -0.82 2.38; C3 0.45 1.34 2.26; H4 0.64 1.28 3.35; C5 -0.46 2.48 1.90; H6 -1.28 2.62 2.64; H7 0.05 3.82 1.80; O8 1.76 1.46 1.61; O9 0.20 5.02 1.51; Rh(s) 1.55 -0.15 0.27; Rh(s) -1.16 -0.07 0.05; Rh(s) -1.14 2.59 0.03; Rh(s) 1.64 2.67 0.00; Rh(s) 1.59 5.33 0.11; Rh(s) -1.17 5.32 0.10"}}, "run_times": ["a search for a fragment's poses with the learned potential PET-MAD (88 atoms): 756 s on 16 vCPUs (Intel Xeon).", "a search for a step's saddles with the learned potential PET-MAD (89 atoms): 1,092 s on 16 vCPUs (AMD EPYC).", "rev-vdW-DF2 search for a saddle and its ends in our DFT code, with the learned potential PET-MAD choosing the steps (89 atoms): 1,256 s on 16 vCPUs (Intel Xeon).", "rev-vdW-DF2 relaxation of a slab in our DFT code (80 atoms): 67 s on 16 vCPUs (Intel Xeon).", "rev-vdW-DF2 single point on a slab in our DFT code, with a search for lower electronic states, 3 runs (80 to 89 atoms): 36 to 833 s each on 16 vCPUs (AMD EPYC, Intel Xeon).", "r²SCAN+rVV10 single point on a slab in our DFT code, with a search for lower electronic states, 2 runs (80 to 89 atoms): 157 to 222 s each on 16 vCPUs (AMD EPYC).", "optB88-vdW single point on a slab in our DFT code, with a search for lower electronic states, 2 runs (80 to 89 atoms): 129 to 140 s each on 16 vCPUs (Intel Xeon).", "RPBE single point on a slab in our DFT code, with a search for lower electronic states, 2 runs (80 to 89 atoms): 84 to 153 s each on 16 vCPUs (Intel Xeon).", "searches for saddles and their ends with a learned potential, and not DFT (89 atoms): 19 s on one shared H100.", "rev-vdW-DF2 force constants of an adsorbate by finite differences in our DFT code, 2 runs (89 atoms): 731 to 1,595 s each on 16 vCPUs (Intel Xeon)."]}